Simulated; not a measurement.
{"formula": "Ba3MnMo2O9", "space_group": "C2", "property": "refractive index and optical absorption", "method": {"name": "r²SCAN+U by independent particles, moved to HSE06's gap, without excitons, local fields, phonons or spin–orbit coupling", "program": "dft", "known_error": "We have no test on magnets, and in our tests on 54 other crystals with direct gaps over 1.2 eV, it missed the refractive index measured below the gap by 3% on average."}, "notes": ["Those differ slightly, which adds to the error of any difference between the runs, and can by itself fail a check.", "In a magnet one shift for all transitions is crude, and those within an ion's own shell, which colour many such crystals, are missing.", "The onsets share the error of HSE06's gap. In our tests on 44 magnetic insulators of 3d metals, HSE06 missed the measured gap, mostly an edge of absorption, by 0.7 eV on average, and was usually too wide.", "Coordinates of k are in the reciprocal axes of the conventional cell.", "The remaining notes are on the crystal's structure and ground state.", "The gap in r²SCAN+U may be too narrow, but a U on Mo or W can also open a gap in a crystal that is really a metal.", "r²SCAN+U can choose the wrong magnetic order, or give one to a crystal that really has none.", "With a U, an order of the d orbitals can distort a crystal far more than it really does."], "caution": "Some of these results are doubtful; see the notes after them.", "values": {"refractive_index_at_long_wavelengths": 2.41, "electronic_permittivity": 5.79, "refractive_index_at_589_nm": 2.08, "refractive_index_at_589_nm_by_polarisation": {"at 30° from a": 2.01, "along b": 2.06, "at 30° from c": 2.21}, "birefringence_at_long_wavelengths": 0.058, "birefringence_at_589_nm": 0.206, "abbe_number": null, "onset_of_direct_absorption_at_1_per_μm_eV": 1.77, "onset_above_band_gap_eV": 0.9, "onset_of_direct_absorption_at_10_per_μm_eV": 1.88, "direct_absorption_at_589_nm_per_μm": 21, "efficiency_of_an_ideal_solar_cell_0.5_μm_thick_by_direct_absorption_percent": 12.2}, "structure": {"cell": {"a": 10.108, "b": 5.763, "c": 7.114, "beta": 90.73}, "sites": [["Ba", "2a", 0, 0, 0], ["Ba", "4c", 0.1666, 0.495, 0.3365], ["Mn", "2b", 0, 0.9997, 0.5], ["Mo", "4c", 0.1658, 0.4944, 0.8281], ["O", "2a", 0, 0.4992, 0], ["O", "4c", 0.0872, 0.2558, 0.6772], ["O", "4c", 0.0896, 0.7346, 0.6865], ["O", "4c", 0.1745, 0.9911, 0.3248], ["O", "4c", 0.2466, 0.2756, 0.0021]], "relaxed_in": "r²SCAN+U (U = 1.7 eV on Mn and 2.7 eV on Mo)", "starting_structure": "a calculated one from the Open Quantum Materials Database"}, "ground_state": {"method": "r²SCAN+U", "program": "dft", "energy_above_hull_meV_per_atom": 11, "magnetic_order": "ferrimagnetic", "kind_of_order_is_decided_in_this_method": false}, "notes_on_the_results": {"notes": ["Every transition is moved up by 0.30 eV, which makes the least direct gap 0.90 eV, as in HSE06. That is also its band gap, to within 0.02 eV.", "The transition across r²SCAN+U's least direct gap, at the zone-boundary point k = (1, 0, −0.5), is forbidden or nearly so: its Kane energy 2|p|²/m is under 0.01 eV. The first transition at that point whose mean Kane energy is 1 eV or more lies 2.93 eV higher.", "Direct absorption that is under 1 per μm, but can still matter in a thick piece, begins at the least direct gap of 0.90 eV.", "The polarisations' onsets lie close together: their spread, from where one reaches 1 per μm to where all do, is 0.05 eV.", "Up to 8 eV, the mean ε₂, smoothed, has peaks of 4.8 at 2.0 eV, 0.42 at 2.9 eV, 5.1 at 4.1 eV and 6.0 at 4.9 eV.", "Light of 589 nm lies above the direct gap, so the index there is the real part of a complex one, which we haven't tested and which can change fast with the wavelength. The mean index doesn't rise from 656 nm to 486, where it is 3.48 and 2.17, so it has no Abbe number.", "Sunlight (AM1.5G) offers 52.1 mA/cm² above the band gap of 0.88 eV, of which a film 500 nm thick on a mirror, with no reflection at its front, absorbs 23.2. With only the radiative loss of a perfect absorber with that gap, a film's efficiency would be 12.2%.", "HSE06 can hold up moments and open a false gap in a compound of a 4d or 5d metal that is really a metal, as many ruthenates and molybdates are.", "The remaining notes are on the crystal's structure and ground state.", "The crystal's relaxation began in space group P-3m1 with 15 atoms in the primitive cell, and didn't keep that symmetry.", "The magnetic order is undecided, since the lowest states are too close to rank with confidence.", "The gap depends on the order: in r²SCAN+U and on the same k-points, another state, with opposed spins and no net moment, has a gap that is 0.43 eV wider."]}, "run_times": {"this_property": ["HSE06 single point with band energies (15 atoms, 36 k-points, bands at 5 k-points, spin-polarised): 76 s on 16 vCPUs (AMD EPYC).", "PBEsol+U single point, 2 runs (15 atoms, 18 k-points, spin-polarised): 10 to 16 s each on 4 vCPUs (AMD EPYC).", "PBEsol+U search for the lowest filling of the orbitals (15 atoms, 18 k-points, spin-polarised, light settings): 41 s on 4 vCPUs (AMD EPYC).", "HSE06 single point with band energies (15 atoms, 36 k-points, bands at 5 k-points, spin-polarised): 3.4 min on 16 vCPUs (AMD EPYC).", "r²SCAN+U single point with independent-particle optics, 2 runs (15 atoms, 240 k-points, spin-polarised): 82 s (1 k-point for the optics, 50 empty bands) and 22 min (75 empty bands) on 16 vCPUs (AMD EPYC).", "Together these used 7.7 vCPU-hours."]}}